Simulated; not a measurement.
{"formula": "Pd8Al2Sb", "space_group": "Imm2", "property": "optical response and colour of a metal", "method": {"name": "r²SCAN", "program": "dft", "known_error": "In our tests on 21 metals, its reflectance near 633 nm missed the measured one by 4 percentage points in the median, but by 19 to 28 in copper, TiN and AuAl₂, and in an earlier test by 38 in VN."}, "notes": ["The spectrum is that of independent particles, without local fields or spin–orbit coupling. The free electrons' damping isn't calculated, but taken as 0.1 eV. The transitions between bands are smeared by 0.1 eV, and their lifetimes, which would smooth peaks and dips, are left out.", "A reflectance is a flat surface's at normal incidence, and the colour is that of its mirror reflection in daylight. They and ε are means over polarisations. The film is free-standing and has that mean ε, and the sunlight is AM1.5G. The sphere is far smaller than the wavelength, and a value for a range is a mean over photon energy.", "The lowest plasmon is taken as the first energy at which ε₁ rises through zero with an ε₂ under 2, or under 5 if that zero is sharp."], "values": {"unscreened_plasma_energy_of_free_electrons_eV": 4.76, "least_unscreened_plasma_energy_over_polarisations_eV": 4.52, "polarisation_of_plasmon_and_onset": "along a", "lowest_plasmon_eV": null, "interband_onset_eV": null, "reflectance_percent": {"450 nm": 53, "550 nm": 57, "633 nm": 57, "650 nm": 56}, "permittivity_at_633_nm": {"ε1": -3.8, "ε2": 18}, "interband_ε2": {"0.5 eV": 75, "0.75 eV": 39, "1 eV": 26, "1.25 eV": 19, "1.5 eV": 20, "2 eV": 18, "3 eV": 10, "5 eV": 5.7}, "plasmonic_quality_−ε1/ε2_at_633_nm": 0.2, "colour_CIELAB": {"L*": 80, "a*": -1, "b*": 4, "C*": 4}, "sunlight_absorbed_by_an_opaque_piece_percent": 37, "daylight_through_a_10_nm_film_percent": 27, "width_of_hyperbolic_range_eV": 0.0, "absorption_of_a_small_sphere_in_water_um2_per_um3": {"400 to 700 nm": 20, "700 to 1350 nm": 6.2}, "mean_interband_ε2_from_800_to_2500_nm": 32}, "structure": {"cell": {"a": 4.279, "b": 12.867, "c": 6.214}, "sites": [["Pd", "2a", 0, 0, 0], ["Pd", "2b", 0, 0.5, 0.2155], ["Pd", "4d", 0, 0.1584, 0.6772], ["Pd", "4d", 0, 0.2084, 0.128], ["Pd", "4d", 0, 0.3774, 0.8379], ["Al", "4d", 0, 0.3378, 0.4334], ["Sb", "2a", 0, 0, 0.4165]], "relaxed_in": "r²SCAN", "starting_structure": "a calculated one from the Alexandria database"}, "ground_state": {"method": "r²SCAN", "program": "dft", "energy_above_hull_meV_per_atom": 68, "magnetic_order": "none"}, "notes_on_the_results": {"notes": ["The free electrons' plasma energy is 4.76 eV (5.1 along a, 4.6 along b and 4.5 along c). The plasmon is given for light polarised along a, where the crystal conducts best. That polarisation's ε₁ first rises through zero at 5.51 eV, but with an ε₂ of 4.9 that is too damped to count as a plasmon. With such a loss a zero counts only if its width is under a fifth of its energy, and this one's width is 5.16 eV. That polarisation has no plasmon up to 24 eV.", "For light polarised along a, the ε₂ of the transitions between bands is already over 1 at 0.3 eV, the lowest energy that is looked at, so no onset is given.", "At 633 nm, depending on the polarisation, it reflects 55% along a, 54% along b and 61% along c, a contrast of 7 points.", "The absorption of a small sphere of it in water has no strong, clear peak between 0.5 and 5 eV, but rises to 67 μm² per μm³ by 5 eV. The sphere's plasmon needs ε₁ near −3.5 and a small ε₂.", "From 4.51 eV to 5.51 eV, ε₁ is negative for one polarisation and positive for another. But to count as hyperbolic it has to be larger in size than ε₂ in both, and no such range is 0.05 eV wide. Within that stretch it comes nearest at 5.28 eV, where ε is −0.30 + 5.4i along a, −0.09 + 5.2i along b and 0.29 + 5.1i along c.", "The remaining notes are on the crystal's structure and ground state.", "Another structure of this formula, one from Alexandria in space group C2/m, lies 41 meV per atom below the crystal."]}, "run_times": {"this_property": ["r²SCAN single point with independent-particle optics (11 atoms, 360 k-points, 180-point k-mesh for the optics, 177 bands, k·p interpolation between the k-points): 4.6 min on 4 vCPUs (Intel Xeon)."]}}